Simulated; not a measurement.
{"formula": "Nb4VRu", "space_group": "P4/mmm", "property": "electric field gradients and quadrupole couplings", "method": {"name": "r²SCAN", "program": "dft", "known_error": "In our tests on 74 crystals, none a known magnet or with a U, 83 quadrupole couplings lay typically 10% from the measured ones, but small ones can be far off, and in four salts with nearly degenerate d orbitals Fe's Mössbauer splittings were mostly 1.6 to 3 times too large."}, "notes": ["The gradients are those of the magnetic state, whose order, uneven filling of the orbitals or slight distortion can give a site a gradient or an asymmetry that the structure's symmetry forbids. An NQR line leaves out the hyperfine field of that order, which would split it."], "caution": "Some of these results are doubtful; see the notes after them.", "values": {"sites": null}, "structure": {"cell": {"a": 3.2, "c": 9.658}, "sites": [["Nb", "2g", 0, 0, 0.3365], ["Nb", "2h", 0.5, 0.5, 0.16], ["V", "1a", 0, 0, 0], ["Ru", "1d", 0.5, 0.5, 0.5]], "relaxed_in": "r²SCAN", "starting_structure": "a calculated one from the Alexandria database"}, "ground_state": {"method": "r²SCAN", "program": "dft", "energy_above_hull_meV_per_atom": 68, "magnetic_order": "antiferromagnetic", "kind_of_order_is_decided_in_this_method": false}, "notes_on_the_results": {"notes": ["The gradients are for atoms at rest. Vzz is the tensor's principal value of largest size, in 10²¹ V/m², and η its asymmetry. C_Q is the size of eQVzz/h, for ⁹³Nb, which has spin 9/2 and Q = −320 mb (Stone, IAEA, INDC(NDS)-0833, 2021). A site's number counts its element's sites in the structure's order. None is given as a value, since a gradient at Nb didn't settle.", "The gradient at Nb1 didn't settle, since its Vzz of about −0.48 changes by 0.18 on a coarser mesh of k-points.", "At Nb2, Vzz = +3.73 along c and η = 0, so ⁹³Nb has C_Q = 28.9 MHz and its highest NQR line at 4.81 MHz. A coarser mesh of k-points changes it by 8%.", "By Löwdin's projections, Nb2's d orbitals hold 4.43 electrons, and dxy + dx²−y² − (dxz + dyz)/2 − dz² is +0.02, with z along the axis of Vzz. These counts move charge from anions to cations, so they compare only between sites with like neighbours, and to about 0.03 electron. A positive imbalance makes Vzz more positive, but uneven p orbitals, which aren't counted, often outweigh it.", "Vzz at other sites: V +1.06, Ru −5.26.", "At another element's site that isn't called unsure, a coarser mesh of k-points may change the gradient by up to a quarter, or by 0.04 × 10²¹ V/m² where it is small.", "The remaining notes are on the crystal's structure and ground state.", "The magnetic order is undecided, since the lowest states are too close to rank with confidence. Only some starts reach its moments, and DFT often gives such a metal moments that the real one lacks, so this one's may not be real."]}, "run_times": {"this_property": ["r²SCAN single point with electric field gradients, 2 runs (12 atoms, spin-polarised): 25 s (432 k-points) and 44 s (968 k-points) on 16 vCPUs (AMD EPYC).", "r²SCAN single point (12 atoms, 432 k-points, spin-polarised): 31 s on 16 vCPUs (AMD EPYC).", "Together these used 27 vCPU-minutes."]}}